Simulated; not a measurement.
{"step": "SiH2F* → SiHF* + H*", "face": "Pt(111)", "about": "Part of a network of reactions for the thermal atomic layer deposition of Pt on itself. The slab was cut from the crystal at rev-vdW-DF2's lattice (a = 3.954 Å), and is 6.8 Å thick, with its lowest 50% of atoms held. In rev-vdW-DF2's tests of this slab with Cl, CO and an adatom, a finer k-mesh than the energies' moved an energy of adsorption by up to 0.02 eV (1.5%), a wider cell (where the site was the same) by 0.03 eV (1.7%), and more held layers by 0.04 eV (2.7%), where the percentages are of those energies' mean size.", "method": "Plane-wave PAW DFT in our DFT code. rev-vdW-DF2 made the structures and vibrations, from starts that learned potentials proposed, and r²SCAN+rVV10, optB88-vdW and RPBE are single points on those structures. optB88-vdW is close kin to rev-vdW-DF2, so their agreement shows little, and RPBE has no dispersion, so it binds large fragments too weakly. A star marks what is adsorbed. Each fragment is alone in its cell on a clean face, where a film that grows is crowded and rough. Energies are electronic, with no zero-point energy unless they say so. The slab is Pt76, with its lowest 38 atoms held, in a cell of 1.29 nm² by 22.5 Å, with a dipole correction. Its k-mesh is 2×2 shifted for structures and 3×3 shifted for energies, which are extrapolated from a Gaussian smearing of 0.2 eV. Each energy had a search for lower electronic states. rev-vdW-DF2's also tested for a magnet, and the other methods have spin only where it found one. Wavenumbers are with the slab held still, so by the reduced mass the stretch of a bond to one of its atoms is too low, by up to about half where that atom is much the lighter. Reactants and products are each at their lowest found, and apart, from runs that aren't among those timed here. Atoms count as bonded within 1.22 times the sum of their covalent radii plus 0.1 Å, and hollows of different stacking aren't told apart.", "search": "The learned potential PET-MAD began 18 scans and 40 guesses with the bonds half made, and refined the lowest, which it also tried at 24 other places. Another learned potential climbed from 32 copies of the lowest tops. DFT tried 3 of the lowest paths, and a lower one may exist. Moves between sites and conformers are taken to be faster than the step. One calculator jumped between all these structures, which is the likely cause of any warning on its trajectory's energy.", "known_errors": ["Against 15 barriers of small molecules on Ru, Rh, Ir and NiAl, derived from measurements (three are those of functionals that match molecular beams, one of them RPBE), the mean absolute error was 0.41 eV (46% of the mean size) in rev-vdW-DF2, 0.50 (55%) in r²SCAN+rVV10, 0.35 (39%) in optB88-vdW and 0.16 (18%) in RPBE. On average rev-vdW-DF2 put the 7 from the gas 0.56 eV (77%) too low, the 5 splittings on the surface 0.29 eV (31%) too low and the 3 recombinations 0.28 eV (22%) too high. In rev-vdW-DF2, 29 differences between them of over 0.2 eV (0.87 on average) were 58% off, and 86% had the right sign. So rev-vdW-DF2 missed our pass mark (0.2 eV and 25%, with differences under 50% off and 85% right in sign). RPBE met it. Trends between faces are barely tested. No measured case had a halogen, a precursor or a large ligand, or was on Mo or a silicide.", "A random 162 steps were searched again on PET-MAD alone, about three times as hard and from another seed. In rev-vdW-DF2 its top was over 0.1 eV lower (about 14% of a typical barrier) in 24, and that much higher in 11. Only 10 of the lower ones were converged saddles that lead to the products, and those were at most 0.5 eV lower.", "As a test of the program alone, VASP made r²SCAN+rVV10 single points on the same structures for 1099 steps of smaller fragments without spin. Its barriers differed from our DFT code's by a mean 0.004 eV (0.6% of their mean size), and by at most 0.03."], "outcome": "The top is a saddle that was converged on DFT's forces, with a negative curvature along its mode. DFT relaxations from its two sides gave the structures before and after it. Those could stop at 0.05 eV/Å, so either may be a shelf and no true minimum. The saddle's mode hardly changes the reacting Si–H distance, so it's mainly another motion, such as a turn, a slide or an approach to the slab.", "top_above_the_reactants_eV": {"rev-vdW-DF2": 0.02, "r²SCAN+rVV10": 0.01, "optB88-vdW": 0.04, "RPBE": 0.04, "range": "0.03 eV, of values near zero (0.03 eV without RPBE)"}, "reaction_energy_eV": {"rev-vdW-DF2": -1.12, "r²SCAN+rVV10": -1.32, "optB88-vdW": -0.97, "RPBE": -0.98, "range": "0.35 eV, 32% of their mean size (0.35 eV without RPBE)", "signs": "agree"}, "rates": {"about": "By transition-state theory, at kT/h over the highest in free energy of the top and the two sides, with no tunnelling, diffusion or count of equivalent paths. Where two fragments meet, a constant is per site, and is to be multiplied by both coverages. The adsorbate's atoms vibrate harmonically on a rigid slab, with imaginary modes and those under 50 cm⁻¹ raised to that, which understates the entropy of what is loosely bound.", "°C": [200, 300, 400], "forward": {"rev-vdW-DF2_zero_point_change_to_the_top_eV": -0.01, "rev-vdW-DF2_prefactor_over_the_top_at_300_°C_per_s": "1.3e+12", "log10_rate_constant_per_s": {"rev-vdW-DF2": [12.1, 12.1, 12.1], "r²SCAN+rVV10": [12.1, 12.1, 12.1], "optB88-vdW": [11.9, 11.9, 12.0], "RPBE": [11.8, 11.9, 11.9], "range": [0.3, 0.2, 0.2], "range_without_RPBE": [0.2, 0.2, 0.1]}}, "backward": {"rev-vdW-DF2_zero_point_change_to_the_top_eV": 0.06, "rev-vdW-DF2_prefactor_over_the_top_at_300_°C_per_s": "8.9e+12", "log10_rate_constant_per_s": {"rev-vdW-DF2": [0.1, 2.4, 3.9], "r²SCAN+rVV10": [-1.9, 0.7, 2.5], "optB88-vdW": [1.6, 3.6, 5.0], "RPBE": [1.4, 3.5, 4.9], "range": [3.5, 2.9, 2.5], "range_without_RPBE": [3.5, 2.9, 2.5]}}}, "in_rev-vdW-DF2": {"apart": {"SiH2F*": "Si to 1 Pt", "SiHF*": "Si to 2 Pt", "H*": "H to 3 Pt"}, "along_the_path": {"before": {"eV_against_the_top_on_the_structures_mesh": -0.02, "parting_Si2–H3_Å": 1.5, "bonded": "Si to 1 Pt"}, "top": {"eV_against_the_top_on_the_structures_mesh": 0.0, "parting_Si2–H3_Å": 1.5, "bonded": "Si to 1 Pt"}, "after": {"eV_against_the_top_on_the_structures_mesh": -1.06, "parting_Si2–H3_Å": 3.08, "bonded": "Si to 2 Pt; H to 2 Pt"}}, "at_the_top": {"bonds_to_the_slab_Å": {"Si2–Pt(s)": [2.31]}, "own_bonds_Å": {"F1–Si2": 1.61, "Si2–H3": 1.5, "Si2–H4": 1.49}, "bader_charge_e": 0.57, "bader_charges_e": {"F1": -0.85, "Si2": 2.67, "H3": -0.63, "H4": -0.63}, "work_function_eV": {"clean": 5.95, "with_it": 5.98}, "d_band_centre_of_the_bonded_atoms_when_clean_eV": -2.18, "largest_move_of_a_slab_atom_Å": 0.14, "wavenumbers_cm-1": "43i 31 60 158 312 430 693 808 817 888 2041 2135", "structure_Å": "F1 0.00 0.00 3.16; Si2 -1.21 -0.73 2.38; H3 -1.01 -2.21 2.59; H4 -2.48 -0.28 3.04; Pt(s) -1.21 -0.17 0.14"}}, "run_times": ["a search for a fragment's poses with the learned potential PET-MAD (80 atoms): 186 s on 16 vCPUs (AMD EPYC).", "a search for a step's saddles with the learned potential PET-MAD (80 atoms): 1,127 s on 16 vCPUs (AMD EPYC).", "rev-vdW-DF2 search for a saddle and its ends in our DFT code, with the learned potential PET-MAD choosing the steps, 2 runs (80 atoms): 479 to 747 s each on 16 vCPUs (AMD EPYC).", "rev-vdW-DF2 relaxation of a slab in our DFT code (76 atoms): 85 s on 16 vCPUs (Intel Xeon).", "rev-vdW-DF2 single point on a slab in our DFT code, with a search for lower electronic states, 3 runs (76 to 80 atoms): 46 to 760 s each on 16 vCPUs (AMD EPYC, Intel Xeon).", "r²SCAN+rVV10 single point on a slab in our DFT code, with a search for lower electronic states, 2 runs (76 to 80 atoms): 206 to 208 s each on 16 vCPUs (AMD EPYC).", "optB88-vdW single point on a slab in our DFT code, with a search for lower electronic states, 2 runs (76 to 80 atoms): 71 to 120 s each on 16 vCPUs (AMD EPYC, Intel Xeon).", "RPBE single point on a slab in our DFT code, with a search for lower electronic states, 2 runs (76 to 80 atoms): 60 to 78 s each on 16 vCPUs (AMD EPYC).", "searches for saddles and their ends with a learned potential, and not DFT (80 atoms): 15 s on one shared H100.", "rev-vdW-DF2 force constants of an adsorbate by finite differences in our DFT code (80 atoms): 706 s on 16 vCPUs (Intel Xeon)."]}